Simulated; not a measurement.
{"material": "amorphous Si₉₂Zr₈ oxynitride with 84% N", "nominal_atomic_percent": {"N": 49.12, "O": 9.36, "Si": 38.2, "Zr": 3.32}, "how_its_cells_were_made": "The learned potential PET-MAD-S 1.6 cooled 6 melts of about 100 atoms (starting temperature 3500 to 4300 K) at 78 to 94 K/ps, with its pressure corrected to DFT's, to 45% of their starting temperature, and then to 300 K in a few ps. VASP, in r²SCAN+rVV10 without spin, then relaxed each glass's atoms and volume at 0 K. Springs kept the hot anions from pairing. So fast a quench leaves more disorder than a real glass has, and the composition may really crystallise or unmix.", "cell": "Number 5 of 6. One cell's values scatter about the glass's.", "atoms_in_the_cell": {"N": 50, "O": 9, "Si": 38, "Zr": 4}, "structure": {"method": "A learned potential's quench, last relaxed in r²SCAN+rVV10 by our DFT code.", "cubic_cell_side_angstrom": 10.456, "positions_angstrom": {"N": [[7.75, 9.49, 9.65], [9.97, 10.12, 4.57], [3.38, 2.19, 2.35], [3.11, 10.35, 0.92], [0.34, 5.72, 8.1], [2.23, 7.59, 9.98], [0.3, 9.72, 10.37], [7.9, 4.49, 7.24], [8.97, 7.36, 4.28], [0.82, 1.07, 1.82], [6.22, 9.41, 7.61], [4.35, 5.83, 10.33], [6.64, 6.07, 3.64], [1.86, 9.18, 3.12], [9.75, 2.85, 0.27], [5.33, 4.25, 2.61], [6.88, 6.65, 0.93], [0.63, 8.36, 7.98], [9.16, 2.17, 5.73], [0.6, 0.47, 7.03], [1.92, 1.44, 9.49], [4.32, 2.97, 4.85], [8.63, 7.49, 7.32], [5.78, 0.46, 5.22], [4.97, 8.43, 9.88], [0.07, 3.08, 7.85], [3.37, 7.39, 2.1], [3.76, 7.14, 7.61], [1.91, 8.97, 5.59], [4.64, 9.94, 2.82], [8.33, 10.36, 6.86], [6.35, 2.12, 6.89], [6.9, 6.54, 8.98], [3.84, 6.06, 5.31], [7.08, 2.9, 9.54], [7.11, 8.93, 4.19], [0.8, 3.36, 2.67], [8.77, 9.45, 2.02], [9.39, 4.51, 4.97], [2.59, 4.46, 8.7], [2.98, 9.71, 8.21], [9.53, 7.58, 10.32], [0.75, 6.17, 3.3], [5.06, 0.76, 9.36], [6.92, 2.91, 4.17], [7.53, 4.05, 1.61], [6.38, 6.72, 6.1], [1.92, 1.33, 4.53], [5.87, 1.67, 1.44], [2.91, 1.83, 7.26]], "O": [[0.53, 6.6, 5.8], [2.9, 4.74, 3.21], [8.96, 2.21, 2.91], [5.31, 4.37, 8.01], [1.79, 5.31, 0.93], [4.46, 3.15, 10.16], [4.63, 8.49, 5.06], [2.02, 3.85, 5.8], [8.87, 5.06, 10.01]], "Si": [[4.67, 7.32, 6.21], [9.1, 9.23, 0.45], [4.31, 0.83, 1.83], [6.53, 2.95, 2.44], [5.55, 9.58, 4.21], [9.65, 0.54, 6.02], [1.2, 1.8, 7.92], [0.62, 8.19, 9.7], [5.69, 2.11, 10.23], [8.28, 3.62, 0.12], [3.22, 9.1, 2.13], [1.59, 9.49, 7.15], [8.7, 2.98, 4.33], [10.02, 6.06, 4.48], [1.43, 4.88, 2.52], [7.44, 6.23, 7.41], [4.16, 4.47, 9.27], [1.49, 0.4, 0.39], [10.16, 2.36, 1.79], [7.31, 7.3, 4.57], [5.8, 2.12, 5.24], [1.78, 1.93, 2.92], [6.67, 0.36, 6.7], [2.76, 2.41, 5.66], [3.49, 8.23, 8.91], [5.68, 6.89, 10.14], [10.28, 7.08, 7.28], [6.58, 5.44, 2.1], [9.44, 3.64, 6.62], [6.71, 3.43, 7.94], [2.95, 6.55, 0.68], [8.19, 6.55, 10.2], [7.96, 9.05, 7.91], [5.99, 9.69, 9.3], [3.4, 0.86, 8.63], [1.29, 10.07, 4.44], [8.83, 9.1, 3.61], [3.94, 3.54, 3.15]], "Zr": [[5.54, 4.99, 4.96], [2.34, 7.37, 4.1], [0.65, 4.33, 9.47], [2.29, 5.49, 7.0]]}}, "density": {"method": "The volume that VASP's r²SCAN+rVV10 gave after the learned potential's quench.", "known_error": "It was 4% from the measured density (root mean square) in 45 oxide glasses and dense films.", "g_per_cm3": 3.31}, "thermal_conductivity": {"method": "Calculated by the harmonic theory of Allen and Feldman, in r²SCAN+rVV10 without spin, by our plane-wave PAW DFT code. That relaxed the cell's atoms again at its volume, to 0.003 eV/Å, and found its force constants by perturbation theory, at 500 eV and Γ. They were interpolated to 4×4×4 wavevectors, with the long-ranged forces of the Born charges. A mode's diffusivity sums its couplings to the others by the heat flux, and we gave that sum's delta function a Gaussian's standard deviation of 1.8 meV, which is four spacings of the lower half of the modes. The modes have Bose–Einstein statistics, and the structure is frozen at every temperature. Anharmonicity, the long free paths of sound waves, any electrons' heat and a film's interfaces are left out.", "known_error": "It usually reads low, and it failed its check on films. For about 55 bulk oxide glasses at room temperature, it gave a median 0.8 of the measured value, and 0.65 to 1.1 for eight in ten. About a quarter of those were measured as diffusivities, which we multiplied by our own heat capacities. For 19 oxide and nitride films the median was 0.8 too, but that range was 0.5 to 1.6, and it predicted the changes between one laboratory's films no better than assuming none. In–Zn and In–Ga–Zn oxides read 0.45 to 0.75, and no oxide of Hf or Zr could be checked. Other temperatures are nearly unchecked, and the cold values can be much lower still, as Si₃N₄'s was at 100 K.", "cautions": ["Some of these results are doubtful; see the notes after them."], "at_300_k_w_per_m_k": 1.25, "along_x_y_and_z_at_300_k_w_per_m_k": [1.26, 1.28, 1.2], "by_temperature_w_per_m_k": {"100 K": 0.45, "150 K": 0.734, "200 K": 0.955, "250 K": 1.12, "300 K": 1.25, "400 K": 1.42, "500 K": 1.52, "600 K": 1.58}, "notes_on_the_results": {"cautions": ["In this cell, halving or doubling the Gaussian changes the value at 100 K by 11%."]}}, "dielectric_response": {"method": "Perturbation theory in r²SCAN+rVV10 by our DFT code, on a shifted 2×2×2 mesh, with the ions' part from the harmonic modes at Γ. One soft mode can dominate that part in a cell.", "known_error": "These weren't themselves checked against measurements. In 356 oxide cells both constants were a median 2% above those of a method in VASP, whose static constant erred by about 25% against measured oxides. That one was 1.6 to 1.8 times too high for five of nine films with much La or Zr, and only 0.4 to 0.6 of the four highest measured constants, those of Nb₂O₅, SrTa₂O₆, LaLuO₃ and a bismuth borate.", "electronic_dielectric_constant": 4.23, "static_dielectric_constant": 9.1, "mean_born_charges_e": {"N": -2.48, "O": -2.15, "Si": 3.31, "Zr": 4.38}}, "run_times": ["r²SCAN+rVV10 relaxation, perturbation theory with a field and Allen–Feldman sums in our DFT code (101 atoms): 392 s on 16 vCPUs (AMD EPYC)."]}